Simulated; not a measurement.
{"subject": "Diffusion of W in place of Si, with one Si vacancy, along the (131) twin boundary of TiSi2 (C54)", "series": ["Vacancies, alone or with a guest, diffusing along the (131) twin boundary of TiSi2 (C54), in which the moving element changes", "Diffusion of W in place of Si, with one Si vacancy, along grain boundaries of TiSi2 (C54), in which the boundary changes"], "method": "Plane-wave PAW r²SCAN, at a cutoff of 360 eV, with no spin–orbit coupling, zero-point energy, tunnelling or entropy. The periodic cell has 144 sites and one defect, 8.3 Å from its images. Its size is fixed, as are the atoms at its second boundary, 13.7 Å away. The perfect crystal's cell has 96 sites, and meshes that are about as dense. A learned potential proposed the defect's forms and the hops between them, some of several atoms at once, within about 4.5 Å of the boundary. An optimiser of ours then relaxed on r²SCAN's forces the forms that might be lowest, and the forms and saddles of the lowest routes, aiming at 0.03 eV/Å, on 5 k-points and with a Gaussian smearing of 0.25 eV. Those runs had no spin. It passed by those of the host's hops that the potential, corrected by the case's DFT results, put about 0.3 eV or more under their route's top. Hops in which atoms pass from site to site in a ring round the cell, or that take an antisite about half its width from the rest of the defect, were left out. Each relaxed hop was traced from end to end, in steps that move no atom by more than about 1 Å, so a short one may have no points but its ends and its top. No frequencies were calculated. Each energy is a single point on 27 k-points, with a search for lower electronic states, extrapolated from a smearing of 0.15 eV. There the program solves a few k-points and interpolates to the rest, and the search's trials take a coarser mesh. The other methods are such single points on r²SCAN's deciding structures, on 27 k-points, scaled to their own volume of TiSi2: PBEsol (330 eV, lengths × 0.996) and RPBE (330 eV, lengths × 1.0114). Lengths, charges and moments are r²SCAN's. A route is a chain of hops that carries W on without end, at least partly along the named direction, and its migration barrier is its highest point over that defect's lowest form. A guest and its vacancy or extra atom travel together, within about half the cell's width, so routes on which they part are left out. Of the host's atoms only Si was sent from site to site, so forms and routes with antisites weren't sought, though any that turned up count. They could raise or lower the barrier. Each migration barrier counts from the lowest state in its own cell, so where the boundary binds the mover it can have a higher one than the crystal and still carry more.", "known_errors": "In random cases without a gap, a second search, twice as hard and on another potential, changed the easiest direction's value by 0.03 eV on average (2% of the mean value), and by over 0.1 eV in 4 of 32, and the other direction's by 0.02 eV on average (1% of the mean value), and by over 0.1 eV in 3 of 32. In tests, mostly of metals' grain boundaries, a new search in a cell of about twice the area changed the easiest direction's value by 0.15 eV on average (8% of the mean value), and by over 0.1 eV in 7 of 12, and the other direction's by 0.13 eV on average (6% of the mean value), and by over 0.1 eV in 3 of 11. One ordered boundary or interface at 0 K isn't a real one, which is more disordered and has many routes. ", "lab_check": "Too few measurements could be compared to pass or fail our migration barriers in conducting compounds. The mean error of r²SCAN was 1.56 eV for 3 loosely measured activation energies of guests in films of TiN (205% of their size, with all of ours too high). Such measurements disagree widely, and a film may have open gaps between its grains.", "clean_boundary": {"method": "r²SCAN", "crystal": "C54", "disorientation_deg": 66.71, "energy_J_m2": 0.543, "excess_volume_A": -0.03, "work_of_separation_J_m2": 3.09, "roomiest_hole_radius_A": 1.89, "roomiest_hole_radius_in_the_bulk_A": 1.74, "repeat_in_coincidence_cells": 1, "found_by": "A search of 1,175 trials on interatomic potentials, ranked by the learned PET-MAD, varied the grains' slide, the boundary's number of atoms and its repeat, at the crystal's composition. r²SCAN relaxed the lowest candidates, and this is the lowest of those that ended soundly, or the simplest that ties with it."}, "structures": {"of": "W in place of Si, with one Si vacancy, at the boundary, relaxed in r²SCAN", "cell_A": [[6.2638, 7.4844, 0.0], [-3.5063, 7.4844, 0.0], [0.0, 0.0, 27.4326]], "boundary_at_z_A": 13.72, "symbols": "Ti Ti Ti Ti Ti Ti Ti Ti Si Si Si Si Si Si Si Si Si Si Si Si Si Si Si Si Ti Ti Ti Ti Ti Ti Ti Ti Ti Ti Ti Ti Ti Ti Ti Ti Ti Ti Ti Ti Ti Ti Ti Ti Ti Ti Ti Ti Ti Ti Ti Ti Ti Ti Ti Ti Ti Ti Ti Ti Si Si Si Si Si Si Si Si Si Si Si Si Si Si Si Si Si Si Si Si Si Si Si Si Si Si Si Si Si Si Si Si Si Si Si Si Si Si Si Si Si Si Si Si Si Si Si Si Si Si Si Si Si Si Si Si Si Si Si Si Si Si Si Si Si Si Si Si Si Si Si Si Si Si Si Si Si Si W", "lowest_form_A": [[1.4, 2.96, 0.41], [2.74, 5.87, 0.96], [4.99, 6.91, 25.63], [3.79, 4.06, 26.09], [2.78, 10.45, 0.41], [4.12, 13.36, 0.96], [6.37, 14.4, 25.63], [5.17, 11.55, 26.09], [5.22, 5.35, 0.4], [2.6, 0.58, 0.45], [0.2, 0.77, 0.92], [3.83, 3.39, 1.12], [1.33, 4.38, 25.55], [2.51, 1.89, 25.68], [2.54, 6.44, 25.9], [4.92, 1.69, 26.01], [6.6, 12.84, 0.4], [3.98, 8.06, 0.45], [1.58, 8.26, 0.92], [5.21, 10.88, 1.12], [2.71, 11.86, 25.55], [3.89, 9.37, 25.68], [3.92, 13.92, 25.9], [6.3, 9.17, 26.01], [5.15, 6.97, 2.62], [5.04, 2.37, 3.22], [2.62, 3.51, 4.98], [3.89, 6.38, 5.52], [0.1, 0.03, 7.26], [1.36, 2.89, 7.81], [3.81, 4.04, 9.52], [5.1, 6.9, 10.13], [1.32, 0.54, 11.87], [2.49, 3.44, 12.41], [4.84, 4.33, 14.11], [3.37, 1.67, 14.8], [1.03, 0.51, 16.32], [1.22, 5.15, 16.92], [3.63, 3.98, 18.7], [2.35, 1.1, 19.28], [6.19, 7.46, 20.98], [4.92, 4.59, 21.56], [2.49, 3.46, 23.25], [1.21, 0.6, 23.87], [6.52, 14.45, 2.62], [6.42, 9.86, 3.23], [4.0, 11.0, 4.99], [5.27, 13.87, 5.53], [1.47, 7.51, 7.24], [2.74, 10.38, 7.8], [5.2, 11.53, 9.53], [6.46, 14.4, 10.17], [2.72, 7.97, 11.76], [3.86, 10.83, 12.4], [6.26, 11.91, 14.09], [4.77, 9.02, 14.73], [2.42, 7.95, 16.4], [2.62, 12.6, 16.91], [5.0, 11.47, 18.67], [3.74, 8.59, 19.28], [7.56, 14.94, 20.99], [6.3, 12.08, 21.56], [3.87, 10.95, 23.25], [2.59, 8.09, 23.87], [2.59, 1.94, 2.67], [1.46, 4.5, 2.73], [3.9, 4.83, 3.22], [2.7, 7.36, 3.28], [1.45, 5.99, 4.96], [3.8, 1.03, 5.0], [1.36, 1.37, 5.5], [5.07, 3.9, 5.56], [3.8, 2.5, 7.21], [2.64, 5.03, 7.27], [5.08, 5.38, 7.79], [2.54, 0.42, 7.85], [2.64, 6.49, 9.48], [4.97, 1.55, 9.53], [2.53, 1.92, 10.1], [1.38, 4.42, 10.13], [4.96, 3.04, 11.76], [3.88, 5.55, 11.88], [3.8, 1.04, 12.36], [1.26, 5.82, 12.24], [0.94, 2.03, 14.07], [5.53, 6.65, 14.71], [2.37, 3.94, 14.92], [3.71, 5.58, 16.46], [4.77, 2.96, 16.5], [2.3, 2.64, 17.0], [3.47, 0.15, 17.07], [4.81, 1.51, 18.71], [2.46, 6.45, 18.74], [4.91, 6.11, 19.25], [1.18, 3.61, 19.3], [2.48, 4.99, 20.94], [3.64, 2.44, 21.03], [1.2, 2.11, 21.53], [3.75, 7.07, 21.6], [3.65, 0.98, 23.25], [1.34, 5.95, 23.28], [3.79, 5.59, 23.78], [4.93, 3.07, 23.84], [3.97, 9.43, 2.67], [2.84, 11.98, 2.73], [5.28, 12.32, 3.23], [4.08, 14.85, 3.29], [2.83, 13.47, 4.96], [5.18, 8.52, 5.01], [2.74, 8.85, 5.49], [6.44, 11.38, 5.56], [5.18, 9.99, 7.21], [4.02, 12.52, 7.29], [6.46, 12.87, 7.79], [3.91, 7.9, 7.84], [4.03, 14.0, 9.52], [6.37, 9.03, 9.55], [3.92, 9.39, 10.04], [2.76, 11.91, 10.13], [6.34, 10.54, 11.78], [5.13, 13.0, 11.9], [5.15, 8.49, 12.25], [2.79, 13.27, 12.44], [2.29, 9.19, 13.99], [6.72, 14.28, 14.81], [3.81, 11.48, 14.84], [5.05, 13.02, 16.28], [6.13, 10.47, 16.43], [3.7, 10.11, 16.94], [4.9, 7.64, 17.09], [6.18, 9.01, 18.7], [3.83, 13.94, 18.72], [6.29, 13.6, 19.23], [2.57, 11.08, 19.29], [3.86, 12.47, 20.93], [5.02, 9.94, 21.02], [2.59, 9.59, 21.53], [5.12, 14.55, 21.59], [5.03, 8.47, 23.25], [2.72, 13.43, 23.28], [5.17, 13.08, 23.78], [6.31, 10.56, 23.84], [2.84, 6.27, 14.13]], "top_of_the_easiest_route_A": [[1.4, 2.96, 0.41], [2.74, 5.87, 0.96], [4.99, 6.91, 25.63], [3.79, 4.06, 26.09], [2.78, 10.45, 0.41], [4.12, 13.36, 0.96], [6.37, 14.4, 25.63], [5.17, 11.55, 26.09], [5.22, 5.35, 0.4], [2.6, 0.58, 0.45], [0.2, 0.77, 0.92], [3.83, 3.39, 1.12], [1.33, 4.38, 25.55], [2.51, 1.89, 25.68], [2.54, 6.44, 25.9], [4.92, 1.69, 26.01], [6.6, 12.84, 0.4], [3.98, 8.06, 0.45], [1.58, 8.26, 0.92], [5.21, 10.88, 1.12], [2.71, 11.86, 25.55], [3.89, 9.37, 25.68], [3.92, 13.92, 25.9], [6.3, 9.17, 26.01], [5.14, 6.96, 2.62], [5.03, 2.36, 3.23], [2.6, 3.48, 4.98], [3.87, 6.35, 5.53], [0.06, -0.01, 7.26], [1.32, 2.85, 7.83], [3.78, 3.97, 9.5], [5.05, 6.82, 10.12], [1.27, 0.39, 11.84], [2.44, 3.35, 12.33], [4.8, 4.5, 14.09], [3.5, 1.68, 14.69], [1.17, 0.61, 16.46], [1.21, 5.18, 16.93], [3.66, 4.02, 18.71], [2.4, 1.16, 19.25], [6.2, 7.49, 20.99], [4.94, 4.62, 21.56], [2.5, 3.48, 23.24], [1.22, 0.62, 23.87], [6.52, 14.44, 2.62], [6.41, 9.84, 3.23], [3.98, 10.97, 4.98], [5.25, 13.83, 5.53], [1.44, 7.47, 7.25], [2.71, 10.33, 7.84], [5.15, 11.46, 9.51], [6.41, 14.32, 10.14], [2.59, 7.97, 11.87], [3.88, 10.79, 12.42], [6.21, 12.04, 14.18], [4.8, 9.15, 14.77], [2.5, 8.04, 16.35], [2.59, 12.64, 17.01], [5.04, 11.51, 18.71], [3.78, 8.62, 19.26], [7.59, 14.97, 20.99], [6.32, 12.1, 21.55], [3.88, 10.96, 23.25], [2.6, 8.1, 23.87], [2.58, 1.93, 2.66], [1.45, 4.48, 2.73], [3.89, 4.82, 3.23], [2.69, 7.35, 3.29], [1.43, 5.96, 4.96], [3.78, 1.0, 5.0], [1.33, 1.34, 5.5], [5.05, 3.87, 5.56], [3.77, 2.46, 7.21], [2.6, 5.0, 7.28], [5.05, 5.34, 7.78], [2.5, 0.37, 7.86], [2.6, 6.44, 9.51], [4.94, 1.48, 9.56], [2.46, 1.84, 10.06], [1.35, 4.36, 10.11], [4.93, 3.02, 11.84], [3.73, 5.5, 11.88], [3.66, 0.98, 12.2], [1.3, 5.69, 12.26], [3.6, 6.9, 14.11], [2.37, 4.09, 14.82], [3.69, 5.56, 16.31], [4.81, 3.04, 16.44], [2.39, 2.73, 16.93], [3.59, 0.18, 17.01], [4.85, 1.54, 18.69], [2.48, 6.49, 18.73], [4.93, 6.17, 19.22], [1.22, 3.64, 19.29], [2.5, 5.02, 20.93], [3.66, 2.48, 21.02], [1.22, 2.14, 21.51], [3.77, 7.09, 21.59], [3.66, 1.0, 23.25], [1.35, 5.96, 23.28], [3.8, 5.6, 23.77], [4.94, 3.09, 23.84], [3.96, 9.42, 2.66], [2.83, 11.97, 2.73], [5.27, 12.3, 3.23], [4.07, 14.83, 3.29], [2.8, 13.45, 4.96], [5.16, 8.49, 5.0], [2.72, 8.83, 5.51], [6.42, 11.35, 5.56], [5.15, 9.94, 7.21], [3.98, 12.48, 7.28], [6.42, 12.83, 7.79], [3.88, 7.86, 7.88], [3.98, 13.91, 9.5], [6.32, 8.98, 9.6], [3.9, 9.33, 10.12], [2.71, 11.82, 10.12], [6.53, 9.85, 13.04], [5.16, 12.92, 11.91], [5.07, 8.14, 12.38], [2.7, 13.21, 12.28], [2.38, 9.57, 14.13], [5.03, 14.4, 14.1], [7.42, 14.27, 14.58], [3.73, 11.68, 14.85], [5.01, 13.12, 16.36], [6.2, 10.5, 16.45], [3.74, 10.19, 16.96], [4.97, 7.6, 17.0], [6.21, 9.05, 18.67], [3.87, 13.99, 18.76], [6.32, 13.65, 19.22], [2.6, 11.11, 19.3], [3.87, 12.5, 20.95], [5.04, 9.96, 21.02], [2.6, 9.62, 21.53], [5.14, 14.58, 21.58], [5.04, 8.48, 23.25], [2.73, 13.44, 23.29], [5.18, 13.09, 23.77], [6.32, 10.57, 23.84], [6.11, 6.77, 14.68]]}, "run_times": ["search for forms and paths on the learned potential PET-MAD (143 atoms): 3,235 s on 16 vCPUs (AMD EPYC).", "r²SCAN relaxations of forms, paths and saddles in the DFT code, 15 runs (143 atoms): 13 to 157 s each on one H100.", "force constants on the learned potential PET-MAD, from which DFT's optimiser starts, 12 runs (143 atoms): 36 to 264 s each on 8 vCPUs (AMD EPYC, Intel Xeon).", "search for forms and paths on the learned potential PET-MAD, 16 runs (95 to 143 atoms): 2 to 478 s each on 8 vCPUs (AMD EPYC, Intel Xeon).", "r²SCAN single point, with a search for lower electronic states, in the DFT code, 11 runs (143 atoms): 29 to 44 s each on one H100.", "PBEsol stresses of the perfect crystal, for its lattice, in the DFT code (6 atoms): 76 s on 16 vCPUs (AMD EPYC).", "PBEsol single point, with a search for lower electronic states, in the DFT code, 3 runs (143 atoms): 24 to 27 s each on one H100.", "RPBE stresses of the perfect crystal, for its lattice, in the DFT code (6 atoms): 59 s on 16 vCPUs (AMD EPYC).", "RPBE single point, with a search for lower electronic states, in the DFT code, 3 runs (143 atoms): 21 to 30 s each on one H100.", "r²SCAN single point, with a search for lower electronic states, in the DFT code (144 atoms): 28 s on one H200.", "PBEsol single point, with a search for lower electronic states, in the DFT code (144 atoms): 19 s on one H200.", "RPBE single point, with a search for lower electronic states, in the DFT code (144 atoms): 22 s on one H200.", "r²SCAN relaxations of forms, paths and saddles in the DFT code, 7 runs (95 atoms): 76 to 765 s each on 8 vCPUs (AMD EPYC 9755).", "r²SCAN single point, with a search for lower electronic states, in the DFT code, 5 runs (95 to 96 atoms): 278 to 379 s each on 8 vCPUs (AMD EPYC, AMD EPYC 9755).", "PBEsol single point, with a search for lower electronic states, in the DFT code, 3 runs (95 to 96 atoms): 115 to 220 s each on 8 vCPUs (AMD EPYC, AMD EPYC 9755).", "RPBE single point, with a search for lower electronic states, in the DFT code, 3 runs (95 to 96 atoms): 99 to 183 s each on 8 vCPUs (AMD EPYC, AMD EPYC 9755)."]}